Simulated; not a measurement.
{"material": "amorphous B₂Hf₂O₇ on GaN", "family": "amorphous insulators on GaN and silicon carbide", "design": {"channel": "GaN", "host": "Hf", "guest": "B", "share": 0.5, "nitrogen": 0}, "what": "one cell of amorphous B₂Hf₂O₇", "formula": "Hf20B20O70", "method": "Quenched from the melt with the learned potential PET-MAD, which also gave the vibrations, and relaxed with its cell in r²SCAN (our DFT code). The gap with vibrations is from one snapshot, so its difference from the gap at rest is noisy. A gap is at Γ. It passes over one filled level for every 20 anions, and up to as many empty ones that are spread over fewer than ten atoms. The optical permittivity is from r²SCAN in VASP.", "check_against_measurements": {"summary": "Barriers for holes were compared with 18 photoemission values from three groups, mostly of simple oxides on GaN. A change of insulator within one group's values was 0.63 eV off, against 1.03 eV for predicting no change, but among the metal oxides alone it was hardly better than predicting no change. Barriers for electrons failed the same check (1.6 eV off, no better than no change), and oxynitrides, the interface's own dipole and the other properties are unchecked.", "properties": {"barrier for holes": {"bar": "missed, with an error in a change of 0.63 eV, where 0.5 was allowed and predicting no change gives 1.03", "least_change_taken_as_resolved": "0.65 eV"}}, "failed": {"barrier for electrons": "an error in a change of 1.63 eV, against a bar of 0.50 and 1.60 for predicting no change"}}, "known_limit": "Against 12 measured cases on GaN and SiC, ten of this method's conduction edges were within about 0.8 eV, as often high as low. MgO's was about 3 eV too low, and that of an oxide of Al and Ti 1.5 eV too high. So a change in the barrier for electrons between insulators was no better than predicting none.", "caveats": ["By our own rule, a cell is partly crystallised if its cations' strongest Bragg peak is over half a perfect crystal's. Glassy ones have 0.15 to 0.4 of it, and some lie between.", "The hybrid's gaps of these glasses can miss those of real films by about 2 eV either way. Silica's is 9.9 eV against a measured 8.9 (Afanas'ev and Stesmans, 2000), and MgO's barriers on GaN are 2.3 eV for holes and 0.1 for electrons, against a measured 1.2 and 2.8 (Supardan and colleagues, 2019)."], "quench_ps": 13.8, "partly_crystallised": false, "density_g_cm3": 5.319, "optical_permittivity_zz": 2.971, "gap_ev": {"r2scan": 4.999, "hse06": 6.105, "dielectric_dependent_pbe0": 7.705, "dielectric_dependent_pbe0_with_vibrations": 7.48}, "cations": {"B": {"anions_around": 3.05, "median_bond_angstrom": 1.374}, "Hf": {"anions_around": 6.0, "median_bond_angstrom": 2.09}}, "largest_force_left_ev_angstrom": 0.016, "structure_from_learned_potential": {"lattice_angstrom": [[11.58, 0.0, 0.0], [0.0, 11.58, 0.0], [0.0, 0.0, 11.58]], "sites_fractional": [["B", 0.9831, 0.3865, 0.5763], ["O", 0.0684, 0.2709, 0.0354], ["O", 0.6863, 0.9958, 0.3895], ["Hf", 0.4676, 0.2139, 0.4337], ["O", 0.2125, 0.5975, 0.7741], ["Hf", 0.7786, 0.0645, 0.7699], ["O", 0.4795, 0.1023, 0.5747], ["O", 0.3451, 0.4635, 0.0774], ["Hf", 0.7792, 0.5896, 0.7861], ["O", 0.9292, 0.6531, 0.3609], ["O", 0.6072, 0.4795, 0.4784], ["O", 0.343, 0.3793, 0.8336], ["O", 0.4736, 0.9374, 0.7092], ["Hf", 0.0489, 0.5446, 0.7973], ["O", 0.589, 0.6733, 0.6394], ["B", 0.5345, 0.9653, 0.808], ["O", 0.3214, 0.3028, 0.3074], ["Hf", 0.761, 0.1614, 0.3799], ["O", 0.2483, 0.4164, 0.6248], ["O", 0.7874, 0.7225, 0.0834], ["Hf", 0.03, 0.2078, 0.2104], ["O", 0.2491, 0.1985, 0.9617], ["O", 0.361, 0.7477, 0.6376], ["Hf", 0.9528, 0.6573, 0.5511], ["O", 0.4776, 0.3582, 0.5728], ["B", 0.9524, 0.762, 0.324], ["O", 0.9004, 0.5209, 0.901], ["B", 0.9938, 0.9197, 0.3086], ["O", 0.6075, 0.3597, 0.1121], ["Hf", 0.2677, 0.5828, 0.6053], ["O", 0.5363, 0.8734, 0.8826], ["O", 0.0244, 0.3929, 0.2134], ["Hf", 0.0352, 0.1273, 0.486], ["B", 0.9125, 0.0693, 0.0122], ["Hf", 0.3434, 0.2905, 0.6879], ["O", 0.0251, 0.0303, 0.3215], ["B", 0.7951, 0.608, 0.1007], ["B", 0.4929, 0.467, 0.5197], ["O", 0.9951, 0.4353, 0.6828], ["O", 0.4133, 0.546, 0.5134], ["O", 0.6854, 0.147, 0.2224], ["O", 0.6525, 0.2389, 0.4846], ["B", 0.3655, 0.1855, 0.9817], ["O", 0.5233, 0.2503, 0.7536], ["O", 0.8871, 0.5506, 0.1515], ["Hf", 0.9784, 0.4289, 0.0425], ["B", 0.414, 0.7599, 0.334], ["O", 0.1346, 0.2245, 0.3664], ["O", 0.5363, 0.3548, 0.3338], ["O", 0.2998, 0.2233, 0.4892], ["B", 0.3688, 0.8095, 0.535], ["B", 0.2482, 0.2538, 0.3863], ["O", 0.4798, 0.851, 0.3045], ["B", 0.6239, 0.4741, 0.1178], ["O", 0.734, 0.9415, 0.6614], ["O", 0.9442, 0.6651, 0.735], ["B", 0.6268, 0.4219, 0.3746], ["O", 0.4298, 0.1406, 0.8951], ["O", 0.9423, 0.0249, 0.7697], ["O", 0.4682, 0.1052, 0.3092], ["O", 0.0564, 0.8162, 0.2935], ["Hf", 0.576, 0.9849, 0.259], ["Hf", 0.9006, 0.4559, 0.3179], ["O", 0.7799, 0.6225, 0.6042], ["O", 0.7707, 0.2117, 0.6957], ["O", 0.909, 0.1117, 0.1223], ["O", 0.7305, 0.4355, 0.3211], ["O", 0.1195, 0.6296, 0.5469], ["Hf", 0.4291, 0.3561, 0.1771], ["B", 0.6829, 0.685, 0.5693], ["O", 0.9462, 0.4617, 0.4875], ["O", 0.4144, 0.219, 0.0833], ["O", 0.6218, 0.2247, 0.9324], ["O", 0.6974, 0.4513, 0.7409], ["O", 0.3481, 0.7518, 0.434], ["Hf", 0.4977, 0.7385, 0.7639], ["O", 0.1415, 0.013, 0.8062], ["B", 0.4875, 0.6371, 0.1806], ["B", 0.0308, 0.0178, 0.8446], ["O", 0.8698, 0.0716, 0.4887], ["B", 0.1686, 0.2027, 0.0452], ["O", 0.8429, 0.329, 0.0498], ["B", 0.5405, 0.1791, 0.8575], ["O", 0.8087, 0.083, 0.9528], ["O", 0.6001, 0.0604, 0.8183], ["O", 0.1231, 0.0438, 0.6001], ["O", 0.1215, 0.4969, 0.9536], ["Hf", 0.7242, 0.213, 0.0635], ["O", 0.0017, 0.2738, 0.5615], ["O", 0.9358, 0.8208, 0.5387], ["Hf", 0.6469, 0.316, 0.6549], ["O", 0.4131, 0.6606, 0.2679], ["O", 0.7033, 0.5396, 0.0628], ["O", 0.8965, 0.2624, 0.3341], ["O", 0.2541, 0.1519, 0.713], ["Hf", 0.6397, 0.7907, 0.0182], ["O", 0.6335, 0.9347, 0.1041], ["O", 0.5166, 0.7099, 0.0952], ["B", 0.1733, 0.0689, 0.705], ["O", 0.4229, 0.6276, 0.8604], ["O", 0.67, 0.7019, 0.8579], ["B", 0.4501, 0.9951, 0.6025], ["O", 0.1757, 0.1456, 0.1471], ["O", 0.8812, 0.8653, 0.3245], ["O", 0.0103, 0.024, 0.9635], ["Hf", 0.3034, 0.5123, 0.9183], ["O", 0.3945, 0.9241, 0.5268], ["O", 0.691, 0.7625, 0.4835], ["Hf", 0.7897, 0.9044, 0.5059], ["O", 0.5364, 0.5271, 0.1845]]}, "structure_after_r2scan": {"lattice_angstrom": [[11.672, 0.074, -0.013], [0.074, 11.241, 0.089], [-0.013, 0.089, 11.675]], "sites_fractional": [["B", 0.9859, 0.3851, 0.5748], ["O", 0.0705, 0.2644, 0.0349], ["O", 0.6854, 0.9975, 0.393], ["Hf", 0.4657, 0.2209, 0.4361], ["O", 0.2103, 0.6013, 0.774], ["Hf", 0.7801, 0.0577, 0.7686], ["O", 0.4715, 0.1189, 0.589], ["O", 0.3475, 0.467, 0.0759], ["Hf", 0.7808, 0.5962, 0.7861], ["O", 0.925, 0.6463, 0.3585], ["O", 0.6071, 0.4855, 0.4816], ["O", 0.3375, 0.3711, 0.8393], ["O", 0.4673, 0.9441, 0.7153], ["Hf", 0.0491, 0.5474, 0.7977], ["O", 0.5931, 0.6729, 0.6417], ["B", 0.5285, 0.9706, 0.8136], ["O", 0.3171, 0.3071, 0.3021], ["Hf", 0.7608, 0.165, 0.3839], ["O", 0.2556, 0.4152, 0.6307], ["O", 0.788, 0.7308, 0.0799], ["Hf", 0.0298, 0.1998, 0.2089], ["O", 0.2491, 0.1829, 0.9634], ["O", 0.3641, 0.7529, 0.635], ["Hf", 0.9559, 0.6489, 0.5512], ["O", 0.4789, 0.3622, 0.5768], ["B", 0.9466, 0.7574, 0.3192], ["O", 0.9018, 0.5237, 0.8998], ["B", 0.987, 0.9165, 0.3027], ["O", 0.6098, 0.3586, 0.1169], ["Hf", 0.2686, 0.5862, 0.6071], ["O", 0.5264, 0.8762, 0.8883], ["O", 0.0238, 0.3901, 0.2107], ["Hf", 0.0359, 0.1226, 0.4844], ["B", 0.9142, 0.06, 0.0084], ["Hf", 0.35, 0.2831, 0.6935], ["O", 0.0201, 0.0286, 0.3193], ["B", 0.7935, 0.6128, 0.0999], ["B", 0.4929, 0.4732, 0.5217], ["O", 0.9968, 0.4433, 0.676], ["O", 0.412, 0.5531, 0.5119], ["O", 0.6912, 0.1492, 0.2261], ["O", 0.6519, 0.2404, 0.4878], ["B", 0.3656, 0.18, 0.9804], ["O", 0.5298, 0.2592, 0.7615], ["O", 0.8848, 0.551, 0.1489], ["Hf", 0.9793, 0.428, 0.0411], ["B", 0.414, 0.7656, 0.3345], ["O", 0.1347, 0.2205, 0.3636], ["O", 0.533, 0.3634, 0.3387], ["O", 0.2984, 0.2264, 0.4846], ["B", 0.3724, 0.8175, 0.5332], ["B", 0.2467, 0.254, 0.3816], ["O", 0.4873, 0.8532, 0.3073], ["B", 0.6219, 0.4767, 0.1209], ["O", 0.7356, 0.9319, 0.6621], ["O", 0.9453, 0.6713, 0.7327], ["B", 0.626, 0.4268, 0.3787], ["O", 0.4318, 0.1388, 0.8925], ["O", 0.9434, 0.0191, 0.7678], ["O", 0.4727, 0.1141, 0.3103], ["O", 0.0483, 0.8107, 0.2831], ["Hf", 0.5796, 0.9906, 0.2595], ["Hf", 0.9002, 0.4546, 0.3145], ["O", 0.783, 0.6188, 0.6048], ["O", 0.77, 0.2108, 0.6963], ["O", 0.9098, 0.1018, 0.1181], ["O", 0.7297, 0.4348, 0.3262], ["O", 0.1224, 0.6288, 0.5426], ["Hf", 0.4299, 0.3553, 0.1762], ["B", 0.6844, 0.6806, 0.5687], ["O", 0.9475, 0.4576, 0.4832], ["O", 0.4125, 0.2179, 0.08], ["O", 0.6201, 0.2219, 0.9419], ["O", 0.7011, 0.4533, 0.7475], ["O", 0.3467, 0.7634, 0.4323], ["Hf", 0.4999, 0.7405, 0.7634], ["O", 0.1412, 0.0034, 0.8037], ["B", 0.4817, 0.6429, 0.1803], ["B", 0.0315, 0.0097, 0.8421], ["O", 0.8703, 0.0703, 0.4906], ["B", 0.1691, 0.191, 0.0462], ["O", 0.8452, 0.3259, 0.0481], ["B", 0.5443, 0.1812, 0.8617], ["O", 0.8108, 0.0752, 0.9495], ["O", 0.6037, 0.0606, 0.8183], ["O", 0.1241, 0.0352, 0.5981], ["O", 0.1216, 0.4952, 0.9524], ["Hf", 0.7287, 0.2066, 0.0648], ["O", 0.0068, 0.2688, 0.5663], ["O", 0.9375, 0.8166, 0.5288], ["Hf", 0.6479, 0.3215, 0.6566], ["O", 0.407, 0.6664, 0.2665], ["O", 0.6989, 0.5467, 0.0667], ["O", 0.8999, 0.2596, 0.335], ["O", 0.2538, 0.1444, 0.7102], ["Hf", 0.6355, 0.7962, 0.0186], ["O", 0.6322, 0.9445, 0.1026], ["O", 0.5103, 0.7181, 0.0949], ["B", 0.1731, 0.0607, 0.7024], ["O", 0.424, 0.6227, 0.8516], ["O", 0.6698, 0.7099, 0.8582], ["B", 0.4473, 0.0048, 0.61], ["O", 0.1748, 0.1323, 0.1486], ["O", 0.8757, 0.8643, 0.3206], ["O", 0.0116, 0.0141, 0.9602], ["Hf", 0.3015, 0.5117, 0.9167], ["O", 0.4032, 0.9344, 0.5275], ["O", 0.6904, 0.7574, 0.4796], ["Hf", 0.789, 0.9005, 0.5058], ["O", 0.5337, 0.5303, 0.1855]]}, "run_times": ["r²SCAN and HSE06 on the channel's crystal in our DFT code (4 atoms): 11 s on 16 vCPUs (Intel Xeon).", "melt, quench and vibrations of the glass with PET-MAD, 6 runs (110 atoms): 899 to 1,088 s each on 4 vCPUs (Intel Xeon).", "r²SCAN relaxation of the glass in our DFT code, 6 runs (110 atoms): 247 to 1,365 s each on 16 vCPUs (AMD EPYC, Intel Xeon).", "levels of the glass in our DFT code, once with HSE06 and twice with dielectric-dependent PBE0, 6 runs (110 atoms): 320 to 625 s each on 16 vCPUs (AMD EPYC, Intel Xeon).", "melt and quench of the insulator on the channel with PET-MAD, 10 runs (298 atoms): 925 to 2,507 s each on 16 vCPUs (AMD EPYC, Intel Xeon).", "r²SCAN relaxation of the stack in our DFT code, 10 runs (388 atoms): 523 to 1,309 s each on 16 vCPUs (AMD EPYC, Intel Xeon)."]}